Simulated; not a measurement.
{"formula": "U3Si", "space_group": "I4/mcm", "property": "surface energy and work function", "of": {"face": "(1 0 1)", "termination": "U, with USi at 0.15 Å beneath it as cut"}, "method": {"name": "r²SCAN on a slab", "program": "dft", "known_error": "In our r²SCAN tests on four faces of Fe and Ni, work functions were 0.25 to 1.0 eV too low, and Fe's mean surface energy matched measurement; other magnets' are untested."}, "notes": ["The slab was started in the crystal's magnetic order, and no other was tried at the face.", "Its f electrons can settle in other orbitals than the crystal's, which isn't checked directly. In our tests that moved a metal's surface energy by about 0.1 J/m², and made an oxide's far too high.", "The surface stress is rough: in our test on one face of a metal, it went from 0.8 to 1.9 N/m with the mesh and the thickness.", "The moments are sizes, for each element's outermost atoms, however deep those lie. Each is within a sphere whose radius is about 0.4 of its atom's shortest bond, so a change in that bond at the face changes the value by that alone.", "The cut breaks 22.5 U–U (2.83 to 3.71 Å) and 19.3 U–Si (2.99 to 3.02 Å) bonds per nm², for the two new faces together.", "The slab is bare and stoichiometric. A learned potential (PET-OMat) chose its cut and starting positions, from which r²SCAN relaxed it. A reconstruction may have been missed, and no other thickness was tried.", "The values leave out spin–orbit coupling.", "The remaining notes are on the crystal's structure and ground state.", "A partly filled 5f shell has several states in r²SCAN, and a calculation can end in one that is up to 0.1 eV per atom above the lowest, with another gap and another ranking of the magnetic orders. In our tests, r²SCAN's volumes for metals with moments on uranium ran from 4% too small to 7% too large.", "DFT can miss strong correlation in the 5f bands of uranium, so the real states at the Fermi level may be quite different.", "r²SCAN can give a metal moments that are too large, or that the real one lacks, and can choose the wrong order."], "caution": "Some of these results are doubtful; see the notes after them.", "structure": {"cell": {"a": 5.971, "c": 8.553}, "sites": [["U", "4b", 0, 0.5, 0.25], ["U", "8h", 0.2199, 0.7199, 0], ["Si", "4a", 0, 0, 0.25]], "relaxed_in": "r²SCAN", "starting_structure": "a measured one from the Crystallography Open Database", "slab": {"atoms": 24, "thickness_A": 14.7, "surface_cell": {"a": 6.01, "b": 6.01, "gamma": 120.4}}}, "values": {"surface_energy_J_per_m2": 1.55, "work_function_eV": 3.36, "tensile_surface_stress_averaged_over_directions_N_per_m": 0.2, "outer_atoms_move_out_from_slab_middle_A": {"U": 0.0}, "moment_within_spheres_of_topmost_atoms_μB": {"U": 2.13}, "their_moment_within_spheres_in_the_crystal_μB": {"U": 0.55}}, "ground_state": {"method": "r²SCAN", "program": "dft", "energy_above_hull_meV_per_atom": 5, "magnetic_order": "ferromagnetic"}, "notes_on_the_results": {"notes": ["Those differ slightly, which adds to the error of any difference between the runs, and can by itself fail a check.", "The remaining notes are on the crystal's structure and ground state.", "The ground state's moments on uranium are the spins alone, without the orbital moments that spin–orbit coupling brings. The real moments on uranium, and their order, may be quite different, and in many such metals they vanish."]}, "run_times": {"this_property": ["The learned potential PET-OMat, first guess at the structure, which DFT may not use (8 atoms): 9 s on 4 vCPUs (AMD EPYC).", "The learned potential PET-OMat, screening and relaxations of candidate slabs, 3 runs (at most 96 atoms): from 31 s (1 face) to 3.6 min (12 faces) on 16 vCPUs (AMD EPYC), summing to 4.7 min.", "r²SCAN relaxation in a fixed cell, 3 runs (24 atoms, spin-polarised, cell with vacuum): from 2.1 min (49 k-points, 8 steps) to 3.8 min (36 k-points, 10 steps) on 16 vCPUs (AMD EPYC), summing to 9.2 min.", "r²SCAN single point, 5 runs (spin-polarised): from 35 s (8 atoms, 1,296 k-points) to 3.0 min (24 atoms, 90 k-points, cell with vacuum) on 16 vCPUs (AMD EPYC), summing to 8.9 min.", "r²SCAN single point (24 atoms, 100 k-points, spin-polarised, cell with vacuum): 9.2 min on 16 vCPUs (AMD EPYC).", "Together these used 8.6 vCPU-hours.", "These runs were for 3 cuts of its faces together."]}}